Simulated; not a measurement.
{"material": "amorphous SiO₂/largely crystalline HfO₂ with an oxide layer of 50% Gd and 50% Ge", "family": "dipole layers between amorphous silica and largely crystalline hafnia", "design": {"dopant": "Ge", "codopant": "Gd", "share": 50}, "added_cations_1e14_per_cm2": {"Gd": 3.63, "Ge": 3.63}, "method": "Learned potentials made this structure. NEP89 quenched the two films, and PET-MAD relaxed them, and then, with every mass set to 25 u, melted the middle of the stack at 5000 K, held it at 3200 K for 4.5 ps, cooled it to 1400 K in 9 ps and then to 100 K, and relaxed it. r²SCAN in VASP at 420 eV (PAW, Γ point, dipole correction) then relaxed it for up to 12 steps, towards 0.12 eV/Å. Atoms tagged 0 stayed where the potentials put them, and those tagged 2 moved as one body. A threshold shift is the vacuum step of a blank, which is the same stack with a layer of HfO₂, less this stack's. The learned potential is poor for open 4f shells, so it melted Y in place of Gd, and only the DFT relaxation tells the two apart. There Gd is trivalent, with its 4f electrons held in the core, so their levels are left out of the gap. Our DFT code has no PAW file of Eu, Gd or Yb with 4f in the core, so VASP calculated these cells. The undoped ones are our DFT code's.", "check_against_measurements": "This method missed its check: for six elements, differences between mean shifts were 0.32 V off, where 0.25 was allowed and predicting no change gives 0.44. That supports a large change's direction, and not its size. The other quantities are unchecked. Measured with Gd alone, in other stacks: about −0.35 V from a cap of unknown dose, though +0.11 V without the gate's silicon overlayer (Caraveo-Frescas et al., Applied Physics Letters, 2012). No measured shift was compared for Ge.", "limits": "There is no silicon channel, gate metal or fixed charge, and the layer was put at the interface by hand. The potentials have no explicit long-range electrostatics. PET-MAD's energies favour large dipoles more than r²SCAN's do, so it probably exaggerates differences between layers. The slab's free faces can set its gap. The melt's height is fixed by an assumed volume for each oxide, which the added thickness mostly repeats.", "note": "This is one small glass. Its step scatters from glass to glass by 0.6 to 1.2 V, depending on the layer, so only the mean of many is a prediction. A state's shares are of its weight inside VASP's PAW spheres, and another division would give other shares.", "zero_of_the_shifts": "The blank only adds HfO₂ to HfO₂, which should shift nothing, yet its vacuum step lies 0.26 ± 0.05 V from that of the stack with no layer, for an unknown cause. So the zero of these shifts is unsure by about that much, and those from the blank were mostly more negative than the measured ones.", "threshold_shift_of_all_cells_V": {"mean": -0.28, "standard_error": 0.069, "cells": 125, "mean_from_the_stack_with_no_layer": -0.024}, "r2SCAN": {"vacuum_step_hafnia_less_silica_eV": -1.166, "slab_gap_eV": 3.695, "highest_filled_state_shares": {"O": 0.94, "Si": 0.0, "Hf": 0.06, "Ge": 0.0, "Gd": 0.0}, "lowest_empty_state_shares": {"O": 0.4, "Si": 0.02, "Hf": 0.23, "Ge": 0.31, "Gd": 0.05}, "threshold_shift_V": -0.394, "largest_force_left_eV_per_angstrom": 0.309, "dopants": {"Gd": {"effective_coordination_number": 4.71, "oxygen_bond_angstrom": 2.252, "share_of_its_oxygens_on_Si": 0.65, "share_of_its_oxygens_on_Hf": 0.5}, "Ge": {"effective_coordination_number": 3.96, "oxygen_bond_angstrom": 1.763, "share_of_its_oxygens_on_Si": 0.33, "share_of_its_oxygens_on_Hf": 0.6}}, "Si_O_Si_bridges": 40, "oxygens_on_one_Si": 17, "O_O_bonds": 0}, "structure_from_the_learned_potentials": {"cell_angstrom": [10.5, 10.5, 29.0], "elements": "O O Si O O O O Si Si O O Si O O O Si O O Si Si Si O O Si O O O Si O O Si Si O O O O O Si Si O O O Si Si O O Si O O Si O O O O O O O O O Si O Si Si O O O O Si Si O O Si O Hf O Hf O Hf Hf O O Hf Hf O O O O Hf O O O O O O O Hf O Hf O Hf O Hf O O Hf O O Hf O O O Hf O Hf O O O O O Hf O O O Hf O O O O Hf Hf O Hf Hf Hf O O O Hf O O O O O Hf Ge O O Gd O O O Ge O Ge Gd O O O O Ge O Gd O Gd O O", "tags": "0111010001010011100100100000110011000100101011101110101000011010111101111122111211212222112221121111121221112222222211111211121212211212222112221111111111111111111111", "positions_angstrom": [[2.293, 9.936, 7.055], [7.736, 0.533, 9.879], [8.517, 6.817, 11.645], [2.752, 5.476, 10.644], [10.026, 10.475, 7.26], [0.969, 4.597, 12.137], [7.614, 9.796, 5.951], [3.198, 8.731, 6.461], [0.568, 2.601, 8.528], [4.534, 1.789, 12.356], [9.346, 1.275, 5.163], [3.816, 1.468, 10.92], [1.461, 1.271, 8.536], [9.196, 4.045, 5.295], [5.68, 5.246, 10.656], [6.376, 6.42, 9.661], [7.256, 2.652, 16.717], [6.15, 9.936, 8.107], [1.002, 10.329, 7.954], [8.176, 4.764, 13.943], [3.392, 6.002, 7.337], [3.493, 7.612, 7.613], [6.729, 3.943, 14.044], [0.441, 7.893, 5.66], [5.853, 1.203, 6.145], [0.282, 7.858, 7.302], [1.754, 5.787, 7.403], [6.083, 5.442, 6.602], [9.13, 9.945, 13.683], [4.905, 0.464, 10.222], [0.398, 6.431, 8.112], [9.341, 2.633, 6.084], [7.828, 5.706, 12.668], [3.84, 2.985, 10.272], [2.081, 8.043, 5.388], [0.166, 2.857, 6.986], [4.703, 9.292, 5.979], [2.994, 4.233, 9.605], [6.062, 10.117, 6.49], [10.09, 9.16, 5.079], [3.453, 7.684, 15.919], [6.029, 2.026, 8.606], [7.711, 9.182, 13.35], [9.2, 10.286, 5.855], [0.884, 9.616, 9.439], [1.526, 3.707, 9.19], [0.92, 0.016, 10.815], [9.614, 5.577, 7.517], [10.094, 0.907, 11.059], [4.756, 6.679, 15.271], [9.635, 2.546, 9.284], [6.267, 6.156, 8.045], [5.524, 7.696, 10.129], [4.55, 5.86, 6.136], [2.342, 0.838, 11.008], [10.116, 6.56, 5.148], [7.469, 5.895, 5.829], [5.995, 3.833, 6.606], [8.076, 2.392, 7.064], [6.231, 0.548, 9.271], [10.099, 6.715, 11.877], [9.087, 5.544, 5.94], [8.822, 1.674, 10.398], [3.85, 4.76, 8.306], [0.801, 9.512, 12.05], [2.082, 7.157, 12.204], [7.953, 6.473, 10.149], [1.054, 6.053, 11.309], [6.465, 2.39, 7.088], [7.908, 2.645, 11.293], [0.598, 6.395, 9.702], [0.526, 4.077, 13.633], [6.72, 4.698, 20.175], [7.865, 0.488, 19.847], [4.642, 0.52, 21.911], [8.134, 1.782, 23.49], [9.465, 8.533, 16.434], [1.065, 5.701, 19.768], [1.459, 1.847, 15.994], [6.38, 2.933, 23.919], [3.099, 1.622, 19.17], [6.861, 3.365, 18.721], [9.88, 4.367, 22.388], [10.006, 3.323, 16.439], [4.642, 5.77, 21.906], [9.887, 0.491, 23.864], [1.131, 0.525, 21.907], [4.636, 7.029, 23.488], [6.54, 10.306, 13.105], [2.545, 5.608, 18.356], [9.89, 8.182, 23.917], [8.137, 8.498, 22.104], [4.639, 8.496, 22.099], [10.195, 7.216, 19.87], [8.427, 5.49, 15.38], [4.635, 1.782, 23.49], [6.353, 9.729, 20.261], [3.252, 3.625, 18.594], [8.3, 10.327, 17.943], [4.817, 0.295, 13.853], [5.087, 3.746, 17.788], [1.132, 1.782, 23.489], [9.809, 10.072, 20.108], [1.131, 3.249, 22.098], [1.133, 7.033, 23.484], [0.553, 1.508, 18.012], [1.269, 2.718, 14.203], [9.099, 1.677, 17.177], [6.391, 0.491, 23.862], [4.634, 3.244, 22.096], [2.884, 5.74, 23.85], [9.887, 9.619, 22.391], [8.13, 5.775, 21.907], [2.883, 4.363, 22.385], [8.132, 3.248, 22.1], [1.126, 5.773, 21.904], [2.359, 3.415, 16.842], [5.908, 6.774, 16.359], [5.246, 9.704, 15.544], [9.787, 8.65, 18.478], [2.88, 9.795, 20.319], [2.884, 8.18, 23.916], [1.142, 9.336, 18.332], [5.581, 3.536, 15.725], [9.922, 4.648, 20.189], [6.385, 5.74, 23.863], [7.956, 7.609, 18.649], [6.384, 8.181, 23.921], [4.573, 0.2, 19.722], [6.39, 9.615, 22.393], [8.142, 0.524, 21.909], [1.304, 0.362, 19.552], [8.35, 6.002, 19.788], [6.383, 4.366, 22.39], [6.091, 1.659, 19.518], [9.882, 2.934, 23.917], [2.884, 0.49, 23.858], [8.136, 7.03, 23.492], [2.883, 2.931, 23.915], [4.792, 1.986, 15.019], [8.578, 2.234, 19.07], [1.136, 8.499, 22.094], [9.881, 5.741, 23.86], [2.887, 9.615, 22.39], [9.41, 4.952, 16.729], [0.778, 5.266, 14.692], [1.038, 8.609, 14.643], [6.13, 3.49, 11.83], [8.19, 4.875, 18.044], [9.402, 3.783, 13.6], [4.173, 5.121, 15.448], [10.051, 9.473, 15.077], [4.496, 9.57, 18.048], [1.862, 8.693, 13.093], [7.036, 8.511, 16.664], [0.122, 5.937, 17.509], [3.446, 9.442, 13.163], [2.679, 0.212, 15.958], [10.227, 0.631, 15.74], [3.772, 9.417, 16.47], [7.443, 8.304, 14.635], [4.311, 6.885, 11.651], [4.902, 6.912, 13.703], [2.063, 5.798, 16.25], [7.917, 8.273, 12.021], [2.52, 4.254, 20.332]]}, "structure_after_r2SCAN": {"cell_angstrom": [10.5, 10.5, 29.0], "elements": "O O Si O O O O Si Si O O Si O O O Si O O Si Si Si O O Si O O O Si O O Si Si O O O O O Si Si O O O Si Si O O Si O O Si O O O O O O O O O Si O Si Si O O O O Si Si O O Si O Hf O Hf O Hf Hf O O Hf Hf O O O O Hf O O O O O O O Hf O Hf O Hf O Hf O O Hf O O Hf O O O Hf O Hf O O O O O Hf O O O Hf O O O O Hf Hf O Hf Hf Hf O O O Hf O O O O O Hf Ge O O Gd O O O Ge O Ge Gd O O O O Ge O Gd O Gd O O", "tags": "0111010001010011100100100000110011000100101011101110101000011010111101111122111211212222112221121111121221112222222211111211121212211212222112221111111111111111111111", "positions_angstrom": [[2.293, 9.936, 7.055], [7.722, 0.517, 9.883], [8.516, 6.582, 11.622], [2.749, 5.444, 10.631], [10.026, 10.475, 7.26], [1.021, 4.402, 12.066], [7.614, 9.796, 5.951], [3.198, 8.731, 6.461], [0.568, 2.601, 8.528], [4.521, 1.679, 12.345], [9.346, 1.275, 5.163], [3.787, 1.427, 10.909], [1.461, 1.271, 8.536], [9.196, 4.045, 5.295], [5.612, 5.276, 10.596], [6.396, 6.412, 9.645], [7.29, 2.396, 16.637], [6.15, 9.936, 8.107], [1.002, 10.329, 7.954], [8.212, 4.497, 13.87], [3.392, 6.002, 7.337], [3.493, 7.612, 7.613], [6.776, 3.679, 14.018], [0.441, 7.893, 5.66], [5.853, 1.203, 6.145], [0.282, 7.858, 7.302], [1.754, 5.787, 7.403], [6.083, 5.442, 6.602], [9.12, 9.727, 13.65], [4.862, 0.438, 10.172], [0.398, 6.431, 8.112], [9.341, 2.633, 6.084], [7.803, 5.426, 12.59], [3.832, 2.958, 10.284], [2.081, 8.043, 5.388], [0.166, 2.857, 6.986], [4.703, 9.292, 5.979], [3.003, 4.209, 9.596], [6.062, 10.117, 6.49], [10.09, 9.16, 5.079], [3.516, 7.443, 15.767], [6.029, 2.026, 8.606], [7.698, 8.971, 13.319], [9.2, 10.286, 5.855], [0.877, 9.606, 9.432], [1.533, 3.701, 9.176], [0.894, -0.018, 10.824], [9.614, 5.577, 7.517], [10.068, 0.869, 11.071], [4.823, 6.4, 15.169], [9.642, 2.52, 9.293], [6.267, 6.156, 8.045], [5.641, 7.747, 10.11], [4.55, 5.86, 6.136], [2.311, 0.81, 11.014], [10.116, 6.56, 5.148], [7.469, 5.895, 5.829], [5.995, 3.833, 6.606], [8.076, 2.392, 7.064], [6.221, 0.54, 9.27], [10.086, 6.464, 11.887], [9.087, 5.544, 5.94], [8.809, 1.657, 10.4], [3.85, 4.76, 8.306], [0.798, 9.451, 12.042], [2.03, 7.023, 12.208], [7.974, 6.308, 10.112], [1.071, 5.904, 11.289], [6.465, 2.39, 7.088], [7.883, 2.639, 11.266], [0.601, 6.37, 9.701], [0.559, 3.849, 13.545], [6.729, 4.444, 20.053], [7.858, 0.248, 19.737], [4.639, 0.275, 21.769], [8.131, 1.537, 23.348], [9.472, 8.26, 16.383], [1.07, 5.423, 19.63], [1.452, 1.634, 15.897], [6.377, 2.688, 23.777], [3.127, 1.37, 19.036], [6.882, 3.108, 18.62], [9.877, 4.123, 22.246], [10.035, 3.046, 16.334], [4.638, 5.525, 21.764], [9.884, 0.246, 23.722], [1.128, 0.28, 21.765], [4.633, 6.784, 23.345], [6.533, 10.083, 12.999], [2.606, 5.354, 18.268], [9.887, 7.938, 23.775], [8.134, 8.253, 21.962], [4.636, 8.252, 21.957], [10.221, 6.941, 19.747], [8.481, 5.259, 15.282], [4.632, 1.537, 23.348], [6.349, 9.49, 20.133], [3.277, 3.377, 18.484], [8.325, 10.092, 17.854], [4.832, 0.108, 13.74], [5.112, 3.476, 17.696], [1.129, 1.538, 23.347], [9.812, 9.817, 20.009], [1.128, 3.004, 21.956], [1.13, 6.788, 23.342], [0.573, 1.285, 17.935], [1.307, 2.484, 14.102], [9.123, 1.429, 17.114], [6.388, 0.247, 23.72], [4.631, 2.999, 21.953], [2.88, 5.495, 23.707], [9.884, 9.375, 22.249], [8.127, 5.53, 21.765], [2.88, 4.118, 22.243], [8.128, 3.003, 21.958], [1.122, 5.528, 21.762], [2.377, 3.167, 16.75], [5.935, 6.485, 16.3], [5.228, 9.493, 15.386], [9.795, 8.403, 18.413], [2.895, 9.563, 20.187], [2.881, 7.935, 23.773], [1.135, 9.108, 18.225], [5.618, 3.269, 15.662], [9.923, 4.386, 20.074], [6.382, 5.495, 23.721], [7.978, 7.368, 18.592], [6.381, 7.937, 23.779], [4.579, -0.035, 19.597], [6.387, 9.37, 22.251], [8.139, 0.28, 21.767], [1.318, 0.125, 19.441], [8.364, 5.738, 19.679], [6.38, 4.122, 22.248], [6.105, 1.411, 19.414], [9.879, 2.689, 23.775], [2.881, 0.246, 23.716], [8.133, 6.785, 23.349], [2.88, 2.687, 23.773], [4.832, 1.722, 14.974], [8.585, 1.982, 18.986], [1.133, 8.255, 21.951], [9.878, 5.496, 23.717], [2.884, 9.371, 22.248], [9.451, 4.686, 16.627], [0.764, 5.019, 14.632], [1.057, 8.431, 14.611], [6.079, 3.51, 11.778], [8.211, 4.616, 17.933], [9.441, 3.533, 13.5], [4.222, 4.849, 15.347], [10.033, 9.237, 15.045], [4.554, 9.338, 17.898], [1.839, 8.565, 13.049], [6.968, 8.297, 16.682], [0.174, 5.626, 17.45], [3.484, 9.212, 13.021], [2.669, -0.007, 15.848], [10.238, 0.394, 15.688], [3.773, 9.193, 16.333], [7.412, 8.142, 14.632], [4.292, 6.986, 11.596], [5.006, 6.607, 13.599], [2.116, 5.584, 16.151], [7.923, 8.024, 12.03], [2.495, 3.964, 20.205]]}, "run_times": ["melt and quench of 2 cells with the learned potential PET-MAD, 64 runs (166 atoms): 2,104 to 4,694 s each on 4 vCPUs (AMD EPYC, Intel Xeon).", "r²SCAN relaxation in VASP, 128 runs (166 atoms): 551 to 18,823 s each on 16 vCPUs (AMD EPYC, Intel Xeon).", "HSE06 single point in VASP, 4 runs (166 atoms): 1,430 to 2,333 s each on 16 vCPUs (AMD EPYC, Intel Xeon)."]}